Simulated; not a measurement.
{"formula": "FeRh7", "space_group": "Fm-3m", "property": "orbital make-up of the electronic states", "method": {"name": "r²SCAN, with Löwdin's projections of the states", "program": "our DFT code", "known_error": "In our tests on 61 crystals, our DFT code and VASP agreed within 0.05 eV on a centre and 1 point on a share nine times in ten, but another choice of orbitals often changes a share by 10 to 60% of itself, and typically moves a centre by 0.1 eV, or by 0.3 for an early metal's d and 0.7 for a metal's p."}, "notes": ["Our DFT code projects the states on free atoms' orbitals, made orthogonal by Löwdin's method, and our own script averages over energy, so counts and shares are approximate.", "A shell's centre is the mean energy of the middle 80% of its filled states, over all its element's atoms, and its marks are the means around their 10% and 90% points. Its count includes its share of the bonds, so a formally empty shell has one too.", "Energies are from the Fermi level, and states are counted down to −12 eV. A shell may have gaps between its marks, so its centre is a mean and needn't be a level. Weight in a distant band can pull a mark far out, and the centre too.", "Densities of states are of both spins, and are converged to about 5%, except beside narrow peaks and in dips. Those at the Fermi level are averaged over about 0.1 eV, so beside a steep edge they take in its tail.", "The rest of the states lies in shells that aren't named, such as most elements' outer s, or in no orbital, as between the atoms. Most metals' empty p shells aren't projected on, so their neighbours' counts and shares take in part of that weight.", "The remaining notes are on the crystal's structure and ground state.", "r²SCAN can give a metal moments that are too large, or that the real one lacks, and can choose the wrong order."], "values": {"filled_shells": {"Fe 3d": {"electrons_per_atom": 6.4, "centre_eV": -3.93, "lower_mark_eV": -5.6, "upper_mark_eV": -1.3}, "Rh 4d": {"electrons_per_atom": 8.2, "centre_eV": -3.03, "lower_mark_eV": -5.5, "upper_mark_eV": -0.7}}, "states_at_the_fermi_level_per_eV_per_atom": 0.9, "mean_states_per_eV_per_atom_in_ranges_from_the_fermi_level": {"−1.5 to 0 eV": 1.27, "−0.3 to 0 eV": 0.99, "0 to 0.3 eV": 1.0, "0 to 1.5 eV": 1.12}, "shares_at_the_fermi_level_percent": {"Rh 4d": 86, "Fe 3d": 6, "the rest": 8}, "states_at_the_fermi_level_per_eV_per_atom_of_its_element": {"Fe 3d": 0.42, "Rh 4d": 0.89}}, "structure": {"cell": {"a": 7.579}, "sites": [["Fe", "4a", 0, 0, 0], ["Rh", "4b", 0.5, 0.5, 0.5], ["Rh", "24d", 0, 0.25, 0.25]], "relaxed_in": "r²SCAN", "starting_structure": "a calculated one from the Alexandria database"}, "ground_state": {"method": "r²SCAN", "program": "our DFT code", "energy_above_hull_meV_per_atom": 0, "magnetic_order": "antiferromagnetic"}, "notes_on_the_results": {"notes": ["Within 1.5 eV of the Fermi level the density of states, per eV and atom and averaged over about 0.1 eV, is highest (1.58) at +0.75 eV. Within 1.5 eV of the Fermi level it is lowest (0.37) at the upper end of that range."]}, "run_times": {"this_property": ["Our DFT code, r²SCAN single point with density of states (16 atoms, 245 k-points, 1,296-point k-mesh for the density of states, spin-polarised): 45 s on 16 vCPUs (AMD EPYC)."]}}